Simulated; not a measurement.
{"formula": "HfRuSn", "space_group": "Pnma", "property": "Mössbauer parameters", "of": {"nucleus": "99Ru"}, "method": {"name": "r²SCAN", "program": "dft", "known_error": "In our tests its isomer shifts missed 11 measured ones by 0.06 mm/s on average, of a range of 1.9."}, "notes": ["The parameters are for atoms at rest. Velocities are for the γ ray of 89.4 keV. The coupling is eQVzz, for the excited level's tabulated quadrupole moment Q of +231 mb (Stone, IAEA, INDC(NDS)-0833, 2021).", "The isomer shift is against Ru metal, from the density at the nucleus by a straight line that is fitted to the measured shifts of 11 sites. Four of those are complex ions, which we calculated in salts of our own choice. We haven't compared this nucleus's calculated couplings with measured ones.", "Spin–orbit coupling is left out, which can move the gradients at and beside Hf and Sn. In our tests it moved some heavy elements' by next to nothing, and Bi's in Bi₂Se₃ by over half."], "caution": "The crystal's structure or ground state is in some doubt; see the notes after the results.", "values": {"sites": {"Ru": {"isomer_shift_mm_per_s": -0.42, "quadrupole_coupling_mm_per_s": -0.58, "Vzz_1e21_V_per_m2": -7.53, "asymmetry": 0.75, "Vzz_axis": "at 60° to its shortest bond (to Sn)"}}}, "structure": {"cell": {"a": 6.685, "b": 4.535, "c": 7.573}, "sites": [["Hf", "4c", -0.0099, 0.25, 0.2325], ["Ru", "4c", 0.1514, 0.25, 0.5578], ["Sn", "4c", 0.2531, 0.25, 0.9002]], "relaxed_in": "r²SCAN", "starting_structure": "a guess, made by putting other elements into a known structure and scaling its cell"}, "ground_state": {"method": "r²SCAN", "program": "dft", "energy_above_hull_meV_per_atom": 137, "magnetic_order": "none"}, "notes_on_the_results": {"notes": ["By Löwdin's projections, Ru's d orbitals hold 7.51 electrons, and dxy + dx²−y² − (dxz + dyz)/2 − dz² is −0.05, with z along the axis of Vzz. These counts move charge from anions to cations, so they compare only between sites with like neighbours, and to about 0.03 electron. A positive imbalance makes Vzz more positive, but uneven p orbitals, which aren't counted, often outweigh it.", "The remaining notes are on the crystal's structure and ground state.", "The crystal's relaxation moved far from the starting structure."]}, "run_times": {"this_property": ["r²SCAN single point with electric field gradients, 2 runs (12 atoms): 21 s (840 k-points) and 25 s (400 k-points) on 16 vCPUs (Intel Xeon).", "r²SCAN single point (12 atoms, 400 k-points): 26 s on 16 vCPUs (Intel Xeon).", "Together these used 19 vCPU-minutes."]}}